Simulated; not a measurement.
{"reaction": "[NbF₅(H₂O)₂] + F⁻ ⇌ [NbF₆(H₂O)]⁻ + H₂O", "what": "Binding of F⁻, to give Nb(V) with 6 × fluoride, at a net charge of −1", "ligand": {"name": "fluoride", "as_a_neutral_molecule": "HF", "SMILES_without_its_movable_protons,_and_with_its_donors_numbered": "[F-:1]"}, "about": "An equilibrium in water at 25 °C and infinite dilution, of the sort that decides what wet etches, cleans and polishes dissolve and keep in solution. A complex here has one central atom, and is given in its lowest form found, with whatever number of bound waters that has. Ions and ligands are crossed to fill series, so many of these species would really precipitate, polymerise or react further, or form too slowly to be seen, and none of that is considered.", "series": ["Binding of F⁻, to give M(V) with 6 × fluoride, at a net charge of −1", "Binding of L, with a charge of −1, to give Nb(V) with 6 × L, at a net charge of −1", "Binding of F⁻, to give Nb(V) with n × fluoride, at a net charge of +5 − n"], "method": {"solvent": "There are two models of the water, both inside a continuum. The fuller one gives each solute 12 explicit outer waters, beyond any that are bound to its centre. The other has no outer waters. The continuum has no hydrogen bonds, and hydrates small or highly charged ions too weakly, so without outer waters a reaction that neutralises charge is often too favourable by many powers of ten.", "structures": "The learned potential OrbMol-v2, with a cheap continuum and corrections from DFT, searched the number of bound waters, the donors, the protons' places, the shape and the conformation. The lowest forms were then relaxed in B3LYP-D4 by PySCF, in C-PCM water with SMD's radii, with def2-SVP on H to F, def2-TZVP on heavier atoms (less the main groups' f functions), and diffuse functions on N, chalcogens and halogens. They were ranked by their free energy in ωB97M-V, the main method, less 8 kJ/mol for each bound water, which is our estimate of its gain from outer waters. The lowest was given outer waters, as were any close second and any likely form with one or two more bound waters, which may last only among outer ones. The lowest of those was then taken, by that method and the potential's vibrations, or by DFT's own where those were in doubt. It's used in every method. The model with no outer waters uses the form from which that cluster was begun, which needn't be its own lowest. Except under its clusters, a species is described below as it is with no outer waters.", "outer_waters": "The learned potential searched about 250 arrangements of the outer waters on that form, and B3LYP-D4 relaxed the whole of the likeliest cluster in which the solute keeps its protons and ligands. Its vibrations are from one-sided differences of DFT's forces, less the potential's estimate of their anharmonic error. A solute X has the chemical potential of X(H₂O)₁₂, less that of (H₂O)₁₂ at a twelfth of the liquid's concentration. One minimum so stands for the liquid's many arrangements. Bound waters may come off as it relaxes, which leaves more than 12 outer ones, and those further ones are subtracted at water's own chemical potential. The solute's conformation isn't searched again among the waters, so it may keep an inner hydrogen bond that they would really open. A free ligand, or an ion with only water's ligands, usually has the mean of two or three independent searches. Any CCSD(T) value with outer waters is ωB97M-V's, plus what CCSD(T) changes in the reaction without them, in which each proton is for this counted as H₃O⁺ less H₂O. There is none if a species has another form among the waters.", "free_energies": "All methods share the terms for nuclear motion: a rigid rotor with B3LYP-D4's unscaled harmonic vibrations, from differences of its forces, with Grimme's free-rotor entropy for modes under about 100 cm⁻¹. Small imaginary wavenumbers, which waters' nearly free turns often give, count as real. The terms include the spin's multiplicity and the symmetry number, which for a complex and its clusters is that of its donors on the nearest ideal polyhedron, halved if it's chiral and its ligand isn't. A linear complex has the whole molecule's, if that is larger. Other forms, conformers and orbital degeneracy aren't counted. Solutes are at 1 mol/L, and water is the pure liquid.", "stand_ins": "So it searched again, with a closed-shell element standing in for the centre, for the outer waters of [NbF₅(H₂O)₂], and for the forms and outer waters of [NbF₆]⁻. DFT relaxed both results with the real element, and the second was taken if it was clearly lower or a new form.", "energies": "Final energies are single points by PySCF, in the def2-TZVPD basis with density fitting, in SMD's continuum of water at 25 °C, with SMD18's radii for Br and I and at least 2 Å for each metal. Elements past Kr have def2's scalar-relativistic core potentials, and there is no other relativity, no spin–orbit coupling and no counterpoise correction. The second continuum is C-PCM, with 1.2 times the van der Waals radii (1.32 Å for H, and at least 2.4 Å for metals) and no surface tensions. The values in a vacuum are on the same structures. There most ions with two or more negative charges don't bind their last electrons, which only the basis holds in. CCSD(T) is a composite estimate of its basis limit in a vacuum, with ωB97M-V's solvation energy added: Hartree–Fock in quadruple zeta, MP2's correlation extrapolated from triple and quadruple zeta (both by PySCF), and Psi4's DLPNO-CCSD(T) less its local MP2 in triple zeta, with its normal cut-offs, but for a tight one on pairs and looser ones on triples. The bases are jun-cc-pV(n+d)Z for H, B to F and Al to Cl, cc-pwCVnZ for the d block, and aug-cc-pwCVnZ less its highest diffuse shell for the heavier p block, with core potentials from Cu on. The d block's outer cores and the heavier p block's d shells are correlated, and other cores are frozen. On 14 small reactions of ours, the local approximation was 0.014 eV (0.6% of their mean size) from canonical CCSD(T) on average, and at most 0.04 eV (3%), and bound every complex a little too weakly. The local approximation can err more for a metal's oxo ions than for other species. On seven such reactions it was within 0.04 eV of canonical CCSD(T) for four, and off by 1.0, 2.2 and 2.3 powers of ten for the rest, the last being for HMnO₄'s pKa with no outer waters, which it puts at −2.0 against the canonical −4.3 (about 50% off).", "water": "With outer waters, a water molecule's chemical potential is the step from (H₂O)₁₂ to (H₂O)₁₃, by the means of about 16 searches of each. Without them, it's that of one molecule in the continuum, at 55.34 mol/L.", "properties": "Charges, spins and Wiberg's bond orders are of ωB97M-V's orbitals in SMD, in intrinsic atomic orbitals that are built on the free atoms' Hartree–Fock orbitals. The frontier levels are that calculation's too, where the lowest empty one is often a diffuse state, and the dipole is about the centre of mass.", "tests": "Of 464 species that were searched again with twice the starts, 13 came out over 14 kJ/mol lower with outer waters, which is 2.5 powers of ten in a constant, and 13 as much higher. The largest fall was 25 kJ/mol. Of 925 searches of outer waters on ions that had several, 1 ended over 25 kJ/mol above their middle one, or the lower of two. Such a stray is left out, but wouldn't be noticed in a complex with a ligand, which nearly always has only one. In 189 reactions with no outer waters, ωB97M-V/def2-QZVPPD was 2.9 kJ/mol from the main method on average (4.2% of their free energies' mean size). In 189 reactions with no outer waters, ωB97M-V by Psi4 was 0.9 kJ/mol from the main method on average (1.3% of their free energies' mean size).", "runs": "The runs below include those on rival forms, whose warnings needn't apply to the forms that are used."}, "results": [{"model": "with 12 outer waters", "equation": "[NbF₅(H₂O)₂] + F⁻ ⇌ [NbF₆(H₂O)]⁻ + H₂O", "known_error": "Against 553 binding constants that were measured, or follow from measured constants, ωB97M-V's values with 12 outer waters were 2.5 powers of ten off on average (50% of their mean size), with a mean error of +1.8. The other methods' average misses were: PBE0-D3(BJ) 3.3, r²SCAN-D4 2.9, CCSD(T) 2.5 (on 131). Between like-charged cases that differ only in the ion or the ligand, the 2741 changes were off by 67% of their measured mean size, and 92% of the 1754 of a power of ten or more had the right sign. Within one oxidation state, the 2708 changes were off by 67% of their measured mean size, and 92% of the 1736 of a power of ten or more had the right sign. The check of ωB97M-V, whose marks were 2 powers of ten, 50% and 85%, was missed. For the 270 with a ligand that we class, like this one, as binding by one donor, the mean error was +0.3, with a standard deviation of 1.9. For the 16 with this case's charges, the mean error was −0.1, with a standard deviation of 2.0. For the 44 with this ligand, the mean error was +0.1, with a standard deviation of 1.5. Too few have this ion to give an error for those.", "scatter": "Independent searches of one solute's outer waters scatter by about 6 kJ/mol, which here is a standard deviation of about 1.5 in the value.", "log₁₀ K of binding": {"ωB97M-V": 5.2, "PBE0-D3(BJ)": 4.1, "r²SCAN-D4": 4.0}, "agreement": "The 3 methods agree in sign, and span 1.2, or 23% of ωB97M-V's value. They share the structures and the model of the water, whose errors aren't in that spread."}, {"model": "with no outer waters", "equation": "[NbF₅(H₂O)₂] + F⁻ ⇌ [NbF₆]⁻ + 2 H₂O", "known_error": "Against 553 binding constants that were measured, or follow from measured constants, ωB97M-V's values with no outer waters were 9.3 powers of ten off on average (185% of their mean size), with a mean error of +9.3. The other methods' average misses were: PBE0-D3(BJ) 10.0, r²SCAN-D4 10.1, LC-ωPBE-D3(BJ) 10.4, CCSD(T) 9.1 (on 188). Between like-charged cases that differ only in the ion or the ligand, the 2741 changes were off by 121% of their measured mean size, and 93% of the 1754 of a power of ten or more had the right sign. Within one oxidation state, the 2708 changes were off by 120% of their measured mean size, and 93% of the 1736 of a power of ten or more had the right sign. The check of ωB97M-V, whose marks were 2 powers of ten, 50% and 85%, was missed. For the 270 with a ligand that we class, like this one, as binding by one donor, the mean error was +6.9, with a standard deviation of 5.1. For the 16 with this case's charges, the mean error was +8.7, with a standard deviation of 4.2. For the 44 with this ligand, the mean error was +14.4, with a standard deviation of 3.7. Too few have this ion to give an error for those.", "log₁₀ K of binding": {"ωB97M-V": 26.6, "PBE0-D3(BJ)": 27.7, "r²SCAN-D4": 27.1, "LC-ωPBE-D3(BJ)": 27.4, "CCSD(T)": 28.2}, "agreement": "The 5 methods agree in sign, and span 1.6, or 6% of ωB97M-V's value. They share the structures and the model of the water, whose errors aren't in that spread.", "in_another_continuum": {"ωB97M-V in C-PCM": 28.0}}], "free_energy's_parts_kJ_per_mol": {"ωB97M-V energy in a vacuum": -322.2, "ωB97M-V SMD solvation": 203.1, "B3LYP-D4 nuclear motion, with spin and symmetry": -32.8, "total with no outer waters": -151.9, "ωB97M-V change to the model with outer waters": 122.4, "total with 12 outer waters": -29.6}, "species": [{"species": "[NbF₅(H₂O)₂]", "spin": "singlet", "coordination_number": 7, "shape": "pentagonal bipyramidal", "opposite_each_other": ["F and F"], "bonds_to_the_centre": [{"donor": "F", "B3LYP-D4_lengths_Å": [1.904, 1.904, 1.921, 1.921, 1.936], "ωB97M-V_bond_orders": [0.74, 0.74, 0.71, 0.71, 0.67]}, {"donor": "H₂O", "B3LYP-D4_lengths_Å": [2.225, 2.226], "ωB97M-V_bond_orders": [0.36, 0.36]}], "ωB97M-V_charges_e": {"Nb": 2.15, "F, on average": -0.52, "H₂O, on average": 0.22}, "most_positive_proton": {"on": "O", "ωB97M-V_charge_e": 0.447, "B3LYP-D4_bond_length_Å": 0.973}, "ωB97M-V_levels_eV": {"highest filled": -12.883, "lowest empty": -0.585}, "ωB97M-V_dipole_D": 5.91, "ωB97M-V_SMD_solvation_energy_kJ_per_mol": -95.7, "CCSD_T1_diagnostic": 0.019, "B3LYP-D4_zero_point_energy_kJ_per_mol": 158.7, "symmetry_number": 2, "searched": {"relaxations by the learned potential": 352, "constitutions ranked by DFT": 10, "forms that DFT began to relax": 9}, "other_forms": [{"form": "[NbF₅(H₂O)]", "spin": "singlet", "shape": "octahedral", "donors": {"F": 5, "H₂O": 1}, "free_energy_above_it_with_no_outer_waters_kJ_per_mol": {"ωB97M-V": -6.8, "PBE0-D3(BJ)": -12.4, "r²SCAN-D4": -3.9, "LC-ωPBE-D3(BJ)": -14.3}}], "forms_compared_with_outer_waters": {"about": "Each is from its own search, and as DFT left it. Their free energies are by ωB97M-V and the learned potential's vibrations, and are unsure by about 10 kJ/mol. ", "forms": [{"form": "[NbF₅(H₂O)₂]", "spin": "singlet", "shape": "capped trigonal prismatic", "donors": {"F": 5, "H₂O": 2}, "free_energy_kJ_per_mol": 0}, {"form": "[NbF₅(H₂O)]", "spin": "singlet", "shape": "octahedral", "donors": {"F": 5, "H₂O": 1}, "free_energy_kJ_per_mol": 5}]}, "its_clusters_with_outer_waters": [{"hydrogen_bonds_given_to_the_outer_waters": 4, "hydrogen_bonds_taken_from_them": 4, "ωB97M-V_charge_on_them_e": 0.31, "B3LYP-D4_bonds_to_the_centre_Å": {"F": [1.909, 1.934, 1.938, 1.948, 1.991], "H₂O": [2.129, 2.14]}, "ωB97M-V_chemical_potential_less_that_with_no_outer_waters_kJ_per_mol": -11.0}]}, {"species": "F⁻", "spin": "singlet", "ωB97M-V_most_negative_donor's_charge_e": -1.0, "ωB97M-V_levels_eV": {"highest filled": -10.196, "lowest empty": 3.901}, "ωB97M-V_dipole_D": 0.0, "ωB97M-V_SMD_solvation_energy_kJ_per_mol": -358.7, "CCSD_T1_diagnostic": 0.0207, "B3LYP-D4_zero_point_energy_kJ_per_mol": 0.0, "symmetry_number": 1, "its_clusters_with_outer_waters": [{"hydrogen_bonds_given_to_the_outer_waters": 0, "hydrogen_bonds_taken_from_them": 5, "ωB97M-V_charge_on_them_e": -0.36, "ωB97M-V_chemical_potential_less_that_with_no_outer_waters_kJ_per_mol": -73.5}, {"hydrogen_bonds_given_to_the_outer_waters": 0, "hydrogen_bonds_taken_from_them": 4, "ωB97M-V_charge_on_them_e": -0.35, "ωB97M-V_chemical_potential_less_that_with_no_outer_waters_kJ_per_mol": -68.4}, {"hydrogen_bonds_given_to_the_outer_waters": 0, "hydrogen_bonds_taken_from_them": 4, "ωB97M-V_charge_on_them_e": -0.33, "ωB97M-V_chemical_potential_less_that_with_no_outer_waters_kJ_per_mol": -70.5}]}, {"species": "[NbF₆]⁻", "spin": "singlet", "coordination_number": 6, "shape": "octahedral", "bonds_to_the_centre": [{"donor": "F", "B3LYP-D4_lengths_Å": [1.914, 1.914, 1.914, 1.915, 1.915, 1.915], "ωB97M-V_bond_orders": [0.71, 0.71, 0.71, 0.71, 0.71, 0.71]}], "ωB97M-V_charges_e": {"Nb": 2.18, "F, on average": -0.53}, "ωB97M-V_levels_eV": {"highest filled": -13.325, "lowest empty": -0.087}, "ωB97M-V_dipole_D": 0.01, "ωB97M-V_SMD_solvation_energy_kJ_per_mol": -189.6, "CCSD_T1_diagnostic": 0.0201, "B3LYP-D4_zero_point_energy_kJ_per_mol": 30.7, "B3LYP-D4_symmetric_stretch_of_the_bonds_to_the_centre_cm⁻¹": 655, "symmetry_number": 24, "searched": {"relaxations by the learned potential": 528, "constitutions ranked by DFT": 8, "forms that DFT began to relax": 6}, "B3LYP-D4_harmonic_wavenumbers_cm⁻¹": "104 110 115 189 193 194 241 245 247 546 546 580 580 581 655", "B3LYP-D4_atoms_Å": "Nb 0.000 0.000 0.000; F 1.751 0.214 -0.744; F -0.178 1.902 0.132; F 0.176 -1.902 -0.131; F -0.757 0.052 -1.758; F -1.752 -0.215 0.742; F 0.759 -0.051 1.757", "forms_compared_with_outer_waters": {"about": "Each is from its own search, and as DFT left it. Their free energies are by ωB97M-V and the learned potential's vibrations, and are unsure by about 10 kJ/mol. ", "forms": [{"form": "[NbF₆(H₂O)]⁻", "spin": "singlet", "shape": "capped trigonal prismatic", "donors": {"F": 6, "H₂O": 1}, "free_energy_kJ_per_mol": 0}, {"form": "[NbF₆]⁻", "spin": "singlet", "shape": "octahedral", "donors": {"F": 6}, "free_energy_kJ_per_mol": 8}]}, "its_clusters_with_outer_waters": [{"its_form_in_this_cluster": {"form": "[NbF₆(H₂O)]⁻", "spin": "singlet", "shape": "capped trigonal prismatic", "donors": {"F": 6, "H₂O": 1}}, "hydrogen_bonds_given_to_the_outer_waters": 2, "hydrogen_bonds_taken_from_them": 5, "ωB97M-V_charge_on_them_e": -0.02, "B3LYP-D4_bonds_to_the_centre_Å": {"F": [1.924, 1.934, 1.954, 1.955, 1.958, 1.968], "H₂O": [2.223]}, "ωB97M-V_chemical_potential_less_that_with_no_outer_waters_kJ_per_mol": 22.5}], "the_first_cluster's_B3LYP-D4_atoms_Å": "Nb 0.000 0.000 0.000; F 0.021 -1.653 1.049; F -0.821 0.654 1.649; F 0.035 -0.908 -1.696; F -1.019 1.282 -1.027; F 1.888 -0.549 -0.083; F 1.024 1.640 0.282; O -2.042 -0.868 -0.141; H -2.461 -1.238 0.692; H -2.750 -0.344 -0.625; O -3.955 0.405 -1.439; H -4.007 1.338 -1.103; H -4.816 0.011 -1.235; O -5.069 0.019 2.282; H -5.614 0.031 1.480; H -4.474 -0.763 2.173; O -3.209 -4.428 0.807; H -2.891 -4.126 -0.088; H -3.952 -5.030 0.649; O -3.221 -1.961 1.977; H -3.343 -2.881 1.640; H -2.516 -2.019 2.665; O -0.992 -2.094 3.583; H -0.477 -1.899 2.775; H -0.869 -1.317 4.149; O 0.296 -4.682 -0.858; H 1.099 -4.114 -0.824; H 0.064 -4.877 0.079; O 2.581 -3.093 -0.883; H 2.372 -2.190 -0.568; H 3.264 -3.417 -0.276; O -3.884 2.923 -0.423; H -3.638 2.676 0.508; H -4.732 3.384 -0.348; O -3.203 2.047 2.059; H -3.876 1.333 2.171; H -2.358 1.573 1.936; O -2.076 -3.430 -1.433; H -1.994 -2.511 -1.106; H -1.178 -3.826 -1.299; O -0.692 -5.163 1.716; H -1.635 -5.005 1.479; H -0.653 -6.091 1.994; O 3.796 1.896 0.601; H 3.891 2.840 0.794; H 2.835 1.766 0.484"}], "run_times": ["a search by a learned potential (OrbMol-v2, with a cheap continuum), with single points by B3LYP-D4 in C-PCM water in PySCF, 3 runs (3 to 12 atoms): 18 to 122 s each on 8 vCPUs (AMD EPYC, Intel Xeon).", "relaxation of the likeliest forms by B3LYP-D4 in C-PCM water, in PySCF, 3 runs (10 to 12 atoms): 73 to 408 s each on 8 vCPUs (AMD EPYC, Intel Xeon).", "a search by a learned potential (OrbMol-v2, with a cheap continuum), with single points and forces by B3LYP-D4 in C-PCM water in PySCF, 2 runs (10 to 12 atoms): 87 to 106 s each on 8 vCPUs (AMD EPYC).", "relaxation of the likeliest forms by B3LYP-D4 in C-PCM water, in PySCF, 2 runs (3 to 7 atoms): 17 to 38 s each on 4 vCPUs (AMD EPYC).", "vibrations by B3LYP-D4 in C-PCM water, in PySCF, 3 runs (3 to 9 atoms): 5 to 147 s each on 4 vCPUs (AMD EPYC, Intel Xeon).", "def2-TZVPD single points in PySCF, in four functionals in SMD water, and in ωB97M-V also in C-PCM and a vacuum, 8 runs (1 to 12 atoms): 8 to 255 s each on 4 vCPUs (AMD EPYC, Intel Xeon).", "vibrations by B3LYP-D4 in C-PCM water, in PySCF (12 atoms): 132 s on 16 vCPUs (AMD EPYC).", "a search of outer waters by a learned potential (OrbMol-v2, with a cheap continuum), 7 runs (37 to 48 atoms): 409 to 967 s each on 32 vCPUs (AMD EPYC).", "relaxation with outer waters by B3LYP-D4 in C-PCM water, in PySCF, 11 runs (37 to 48 atoms): 219 to 1,429 s each on 16 vCPUs (AMD EPYC).", "a search of outer waters by a learned potential (OrbMol-v2, with a cheap continuum), with a closed-shell stand-in for the centre, 4 runs (43 to 48 atoms): 846 to 1,372 s each on 32 vCPUs (AMD EPYC).", "def2-TZVPD single points in PySCF, in three functionals in SMD water, 4 runs (43 to 48 atoms): 631 to 1,058 s each on 16 vCPUs (AMD EPYC).", "vibrations with outer waters by B3LYP-D4 in C-PCM water, in PySCF, 7 runs (37 to 48 atoms): 590 to 1,416 s each on 32 vCPUs (AMD EPYC, Intel Xeon).", "single point by B3LYP-D4 in C-PCM water, in PySCF (1 atoms): 10 s on 4 vCPUs (AMD EPYC).", "def2-TZVPD single points in PySCF, in three functionals in SMD water, 3 runs (37 atoms): 510 to 528 s each on 8 vCPUs (AMD EPYC).", "a search by a learned potential (OrbMol-v2, with a cheap continuum and a closed-shell stand-in for the centre), with single points and forces by B3LYP-D4 in C-PCM water in PySCF (10 atoms): 103 s on 8 vCPUs (AMD EPYC).", "a search for forms with more bound waters by a learned potential (OrbMol-v2, with a cheap continuum), with single points by B3LYP-D4 in C-PCM water in PySCF (10 atoms): 31 s on 8 vCPUs (AMD EPYC)."]}